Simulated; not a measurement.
{"material": "amorphous SiO₂/largely crystalline HfO₂ with an oxide layer of 50% Bi and 50% Sn, at 3.6×10¹⁴ cations/cm²", "family": "thinner and thicker dipole layers between amorphous silica and largely crystalline hafnia", "design": {"dopant": "Bi", "codopant": "Sn", "share": 50, "cations": 4}, "added_cations_1e14_per_cm2": {"Bi": 1.81, "Sn": 1.81}, "method": "Learned potentials made this structure. NEP89 quenched the two films, and PET-MAD relaxed them, and then, with every mass set to 25 u, melted the middle of the stack at 5000 K, held it at 3200 K for 4.5 ps, cooled it to 1400 K in 9 ps and then to 100 K, and relaxed it. r²SCAN at 500 eV (PAW, Γ point, dipole correction) then relaxed it for up to 12 steps, towards 0.12 eV/Å. Atoms tagged 0 stayed where the potentials put them, and those tagged 2 moved as one body. The undoped stacks' and crystalline oxides' values were calculated beforehand in the DFT code, with the same PAW files. A threshold shift is the vacuum step of a blank, which is the same stack with a layer of HfO₂, less this stack's. The blank's layer has as many cations as this one. What HSE06 adds to the blank is taken from a blank with eight. No cell was tested for whether bonds still join the silica to the hafnia.", "check_against_measurements": "At this dose the method failed its check. With La, Al and Y, mean shifts from the blank were 0.165 V off, where predicting no shift gives 0.166, though the three came out in the measured order. From the stack with no layer, which wasn't the check's zero, they were 0.05 V off. The measured values were interpolated or scaled from other doses, and the other elements and quantities are unchecked at this one. No measured shift was compared for Bi. No measured shift was compared for Sn.", "limits": "There is no silicon channel, gate metal or fixed charge, and the layer was put at the interface by hand. The potentials have no explicit long-range electrostatics. PET-MAD's energies favour large dipoles more than r²SCAN's do, so it probably exaggerates differences between layers. The slab's free faces can set its gap. The melt's height is fixed by an assumed volume for each oxide, which the added thickness mostly repeats.", "note": "This is one small glass. Its step scatters from glass to glass by 0.6 to 1.2 V, depending on the layer, so only the mean of many is a prediction. A state's shares are as the DFT code divides it among the atoms, and another division would give other shares.", "zero_of_the_shifts": "The blank only adds HfO₂ to HfO₂, which should shift nothing, yet its vacuum step lies 0.21 ± 0.05 V from that of the stack with no layer, for an unknown cause. So the zero of these shifts is unsure by about that much, and those from the blank were mostly more negative than the measured ones. This layer's mean shift is negative from the blank and positive from the stack with no layer, so the calculation doesn't show which way it moves a threshold.", "threshold_shift_of_all_cells_V": {"mean": -0.192, "standard_error": 0.061, "cells": 123, "mean_from_the_stack_with_no_layer": 0.01}, "r2SCAN": {"vacuum_step_hafnia_less_silica_eV": -0.723, "slab_gap_eV": 2.258, "highest_filled_state_shares": {"Si": 0.0, "O": 0.94, "Hf": 0.06, "Bi": 0.0, "Sn": 0.0}, "lowest_empty_state_shares": {"Si": 0.01, "O": 0.49, "Hf": 0.03, "Bi": 0.03, "Sn": 0.43}, "threshold_shift_V": -0.288, "largest_force_left_eV_per_angstrom": 0.895, "dopants": {"Bi": {"effective_coordination_number": 3.07, "oxygen_bond_angstrom": 2.102, "share_of_its_oxygens_on_Si": 0.33, "share_of_its_oxygens_on_Hf": 0.5}, "Sn": {"effective_coordination_number": 4.33, "oxygen_bond_angstrom": 1.999, "share_of_its_oxygens_on_Si": 0.33, "share_of_its_oxygens_on_Hf": 0.78}}, "Si_O_Si_bridges": 45, "oxygens_on_one_Si": 7, "O_O_bonds": 0}, "structure_from_the_learned_potentials": {"cell_angstrom": [10.5, 10.5, 28.0], "elements": "Si O Si Si Si O O O O Si O O Si O O O O O Si O O Si O O Si Si O Si O Si O O O O Si O O Si O Si O O O Si Si O Si Si Si O Si O O O Si O O O O O O O O Si O O O O O Si O O Hf O Hf O O O O O O Hf O O O Hf Hf O Hf O O Hf Hf Hf O O Hf O Hf O O Hf Hf Hf O Hf O O O Hf O O Hf Hf Hf O O O O O O Hf O O Hf O O O O O O O O O O Hf O O Hf Hf O O O O O O Bi Bi Sn O O O O Sn O", "tags": "00001001110001000001110011011001110110111000011011000011100110111100100022121212221221212222211121112112212222112212212112211122222111111211111111111111111", "positions_angstrom": [[8.664, 9.329, 6.243], [10.185, 8.838, 6.182], [7.684, 6.596, 6.096], [7.259, 2.282, 8.522], [7.938, 8.433, 11.671], [2.057, 10.131, 6.164], [5.978, 1.662, 7.728], [2.631, 5.341, 10.995], [3.855, 7.203, 12.349], [2.889, 2.363, 9.123], [9.453, 3.037, 5.249], [3.985, 9.291, 7.639], [4.941, 5.082, 6.269], [9.904, 10.19, 9.735], [10.035, 4.465, 7.498], [1.264, 8.725, 8.228], [8.048, 9.364, 7.763], [1.68, 3.224, 8.295], [7.469, 8.053, 8.563], [2.297, 8.231, 14.769], [3.63, 7.386, 9.665], [1.763, 7.276, 15.958], [6.226, 5.941, 5.753], [8.746, 0.332, 5.633], [5.282, 4.458, 9.244], [3.843, 6.388, 10.944], [8.416, 2.32, 7.407], [8.835, 0.555, 10.667], [4.134, 3.331, 9.329], [5.539, 1.998, 6.183], [4.389, 0.881, 5.912], [0.363, 5.959, 12.278], [0.284, 7.752, 10.353], [7.808, 1.386, 9.728], [3.386, 0.126, 6.954], [3.012, 1.541, 10.611], [0.38, 4.81, 9.925], [2.026, 5.938, 6.117], [7.902, 10.048, 11.541], [3.096, 8.443, 13.269], [6.733, 3.718, 9.124], [6.88, 1.986, 5.26], [7.811, 8.13, 5.495], [4.512, 8.522, 8.941], [0.859, 4.606, 8.412], [9.62, 1.52, 11.675], [3.293, 10.395, 10.886], [1.22, 8.806, 6.606], [1.13, 4.871, 11.371], [5.156, 5.472, 10.521], [9.922, 4.499, 5.869], [8.8, 5.603, 5.474], [1.813, 5.718, 7.718], [5.887, 7.891, 8.422], [0.288, 7.538, 11.971], [1.195, 3.51, 12.172], [6.761, 7.776, 12.51], [4.932, 5.23, 7.873], [3.539, 5.602, 5.651], [1.875, 9.857, 10.376], [3.383, 1.722, 18.944], [0.9, 5.006, 5.353], [4.55, 9.748, 10.073], [0.652, 9.145, 9.645], [7.898, 7.931, 10.106], [9.343, 8.091, 12.448], [4.967, 3.49, 5.959], [1.839, 7.519, 5.864], [8.385, 7.11, 17.078], [8.409, 1.913, 5.836], [7.998, 6.759, 7.711], [3.024, 1.074, 8.197], [6.242, 5.314, 21.225], [7.353, 3.564, 20.934], [4.384, 7.144, 18.635], [10.074, 0.062, 20.737], [6.778, 9.021, 15.414], [7.684, 1.815, 22.748], [6.115, 1.469, 15.174], [4.875, 1.811, 22.7], [10.074, 3.557, 20.733], [3.577, 0.061, 22.323], [2.955, 6.905, 17.058], [2.105, 0.06, 20.932], [7.355, 0.066, 20.935], [2.097, 4.977, 17.378], [0.99, 1.811, 21.214], [6.029, 0.015, 17.286], [0.992, 8.811, 21.216], [2.433, 8.812, 22.746], [2.432, 1.814, 22.74], [8.829, 3.561, 22.322], [0.991, 5.31, 21.215], [9.735, 3.59, 18.56], [8.776, 1.804, 15.415], [8.699, 1.837, 18.526], [6.242, 8.815, 21.223], [1.464, 5.706, 15.573], [9.915, 7.202, 18.518], [5.955, 1.839, 19.104], [4.826, 0.064, 20.74], [7.157, 5.422, 17.286], [4.72, 3.486, 18.615], [8.829, 0.064, 22.323], [7.686, 5.312, 22.751], [2.064, 1.704, 17.416], [10.127, 1.812, 22.693], [4.876, 5.313, 22.699], [2.104, 7.061, 20.933], [6.239, 1.814, 21.224], [1.542, 8.325, 12.545], [8.487, 3.819, 16.832], [3.578, 7.06, 22.325], [3.575, 3.561, 22.324], [9.91, 0.004, 18.627], [10.072, 7.06, 20.733], [4.875, 8.811, 22.696], [0.637, 8.865, 19.166], [2.432, 5.311, 22.745], [0.46, 7.743, 16.792], [3.242, 3.369, 17.046], [8.831, 7.062, 22.324], [7.685, 8.818, 22.75], [0.75, 1.755, 19.085], [4.544, 0.05, 18.693], [3.487, 8.905, 18.747], [4.824, 7.062, 20.74], [10.127, 5.309, 22.69], [4.824, 3.562, 20.741], [2.104, 3.563, 20.928], [10.127, 8.807, 22.692], [6.029, 5.244, 19.06], [5.792, 7.152, 17.225], [5.981, 8.812, 19.167], [3.55, 0.407, 16.653], [7.234, 8.728, 17.526], [0.762, 5.341, 18.906], [7.354, 7.065, 20.94], [5.143, 10.391, 15.473], [7.308, 1.94, 16.871], [6.724, 5.764, 15.144], [0.609, 0.313, 16.942], [6.039, 3.559, 17.09], [0.645, 3.371, 17.019], [8.678, 8.799, 18.976], [8.734, 5.351, 18.783], [1.068, 1.492, 12.479], [9.852, 0.015, 15.253], [9.927, 3.584, 15.061], [8.563, 10.286, 16.987], [0.696, 1.751, 14.516], [3.525, 5.23, 18.832], [4.572, 8.696, 14.192], [6.197, 7.438, 14.385], [3.383, 9.997, 12.472]]}, "structure_after_r2SCAN": {"cell_angstrom": [10.5, 10.5, 28.0], "elements": "Si O Si Si Si O O O O Si O O Si O O O O O Si O O Si O O Si Si O Si O Si O O O O Si O O Si O Si O O O Si Si O Si Si Si O Si O O O Si O O O O O O O O Si O O O O O Si O O Hf O Hf O O O O O O Hf O O O Hf Hf O Hf O O Hf Hf Hf O O Hf O Hf O O Hf Hf Hf O Hf O O O Hf O O Hf Hf Hf O O O O O O Hf O O Hf O O O O O O O O O O Hf O O Hf Hf O O O O O O Bi Bi Sn O O O O Sn O", "tags": "00001001110001000001110011011001110110111000011011000011100110111100100022121212221221212222211121112112212222112212212112211122222111111211111111111111111", "positions_angstrom": [[8.664, 9.329, 6.243], [10.185, 8.838, 6.182], [7.684, 6.596, 6.096], [7.259, 2.282, 8.522], [7.885, 8.423, 11.645], [2.057, 10.131, 6.164], [5.978, 1.662, 7.728], [2.63, 5.251, 10.874], [3.69, 7.209, 12.197], [2.898, 2.374, 9.104], [9.453, 3.037, 5.249], [3.985, 9.291, 7.639], [4.941, 5.082, 6.269], [9.903, 10.225, 9.72], [10.035, 4.465, 7.498], [1.264, 8.725, 8.228], [8.048, 9.364, 7.763], [1.68, 3.224, 8.295], [7.469, 8.053, 8.563], [2.291, 7.676, 14.531], [3.589, 7.366, 9.571], [1.65, 6.886, 15.748], [6.226, 5.941, 5.753], [8.746, 0.332, 5.633], [5.298, 4.447, 9.224], [3.797, 6.352, 10.826], [8.416, 2.32, 7.407], [8.834, 0.551, 10.678], [4.172, 3.298, 9.3], [5.539, 1.998, 6.183], [4.389, 0.881, 5.912], [0.527, 6.106, 12.312], [0.273, 7.814, 10.37], [7.828, 1.419, 9.752], [3.386, 0.126, 6.954], [2.99, 1.575, 10.621], [0.317, 4.913, 9.891], [2.026, 5.938, 6.117], [7.873, 10.043, 11.525], [3.026, 8.407, 13.16], [6.754, 3.727, 9.112], [6.88, 1.986, 5.26], [7.811, 8.13, 5.495], [4.512, 8.522, 8.941], [0.859, 4.606, 8.412], [9.664, 1.442, 11.731], [3.304, 10.417, 10.871], [1.22, 8.806, 6.606], [1.098, 4.971, 11.308], [5.146, 5.471, 10.49], [9.922, 4.499, 5.869], [8.8, 5.603, 5.474], [1.813, 5.718, 7.718], [5.887, 7.891, 8.422], [0.25, 7.667, 11.985], [0.982, 3.613, 12.108], [6.653, 7.758, 12.407], [4.932, 5.23, 7.873], [3.539, 5.602, 5.651], [1.892, 9.908, 10.327], [3.525, 1.586, 18.789], [0.9, 5.006, 5.353], [4.554, 9.735, 10.081], [0.654, 9.188, 9.628], [7.92, 7.922, 10.093], [9.255, 8.059, 12.475], [4.967, 3.49, 5.959], [1.839, 7.519, 5.864], [8.418, 7.061, 16.92], [8.409, 1.913, 5.836], [7.998, 6.759, 7.711], [3.024, 1.074, 8.197], [6.348, 5.214, 21.042], [7.459, 3.464, 20.751], [4.471, 7.01, 18.462], [10.181, -0.039, 20.554], [6.855, 8.976, 15.194], [7.79, 1.715, 22.565], [6.304, 1.374, 14.969], [4.981, 1.711, 22.517], [10.18, 3.457, 20.55], [3.683, -0.039, 22.14], [2.92, 6.582, 16.794], [2.211, -0.04, 20.748], [7.461, -0.034, 20.752], [2.22, 4.788, 17.404], [1.096, 1.711, 21.031], [6.095, -0.042, 17.077], [1.098, 8.711, 21.033], [2.539, 8.712, 22.563], [2.538, 1.714, 22.557], [8.935, 3.461, 22.138], [1.098, 5.21, 21.032], [9.774, 3.642, 18.529], [9.026, 1.997, 15.377], [8.818, 1.933, 18.218], [6.348, 8.715, 21.04], [1.219, 5.251, 15.5], [9.928, 7.128, 18.374], [6.106, 1.737, 18.856], [4.932, -0.036, 20.558], [7.209, 5.42, 17.0], [4.91, 3.396, 18.451], [8.935, -0.037, 22.14], [7.792, 5.212, 22.568], [2.213, 1.567, 17.278], [10.233, 1.712, 22.51], [4.982, 5.213, 22.516], [2.21, 6.961, 20.75], [6.345, 1.714, 21.041], [1.388, 8.648, 12.554], [8.945, 4.338, 16.395], [3.684, 6.96, 22.142], [3.681, 3.461, 22.141], [10.075, -0.097, 18.467], [10.178, 6.96, 20.55], [4.982, 8.711, 22.513], [0.715, 8.771, 18.928], [2.538, 5.211, 22.562], [0.448, 7.507, 16.588], [3.418, 3.257, 16.922], [8.938, 6.962, 22.141], [7.792, 8.718, 22.567], [0.886, 1.524, 18.929], [4.627, -0.11, 18.532], [3.553, 8.756, 18.459], [4.93, 6.962, 20.557], [10.233, 5.209, 22.507], [4.93, 3.461, 20.558], [2.21, 3.463, 20.745], [10.234, 8.706, 22.509], [6.058, 5.219, 18.796], [5.804, 7.113, 16.947], [6.042, 8.7, 18.956], [3.641, 0.337, 16.42], [7.286, 8.662, 17.324], [0.798, 5.239, 18.797], [7.46, 6.965, 20.757], [5.222, 10.358, 15.239], [7.326, 1.724, 16.774], [6.711, 5.674, 14.921], [0.713, 0.23, 16.695], [6.346, 3.473, 16.928], [0.799, 3.211, 17.073], [8.74, 8.765, 18.76], [8.707, 5.28, 18.688], [1.139, 1.616, 12.433], [9.84, 0.074, 15.101], [10.353, 3.651, 15.278], [8.627, 10.258, 16.773], [1.033, 2.296, 14.473], [3.588, 5.108, 18.776], [4.5, 8.635, 14.118], [6.123, 7.377, 14.28], [3.402, 10.018, 12.457]]}, "run_times": ["melt and quench of 2 cells with the learned potential PET-MAD, 64 runs (155 atoms): 1,879 to 5,284 s each on 4 vCPUs (AMD EPYC, Intel Xeon).", "r²SCAN relaxation, 128 runs (155 atoms): 81 to 1,087 s each on 16 vCPUs (AMD EPYC, Intel Xeon).", "HSE06 single point, 4 runs (155 atoms): 502 to 830 s each on 16 vCPUs (AMD EPYC, Intel Xeon)."]}